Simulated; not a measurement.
{"defect": "a dangling bond on Si, backed by three O", "passivant": "OH", "place": "4.6 Å into the amorphous SiO₂ from interface 1, the Si face, (0001), of 4H-SiC under SiO₂", "stack": "SiO₂ on the polar faces of 4H-SiC", "series": ["one dangling bond's passivants (at H189, a dangling bond on Si, backed by three O) in a stack of SiO₂ on the polar faces of 4H-SiC, by the passivant", "OH on the dangling bonds in a stack of SiO₂ on the polar faces of 4H-SiC"], "model": "The clean cell has 282 atoms and is 11.1 × 11.1 Å in the plane. It repeats 15 Å of 4H-SiC and 11 Å of amorphous SiO₂, with no vacuum. In the plane the 4H-SiC has r²SCAN's lattice constant (a = 3.078 Å). The film is one small, fully bonded network of about 2.2 g/cm³, which stands in for the glass. Interface 1 has 11 Si–O bonds to the film, with one C adatom on three Si. Interface 2 has eight C–Si and three C–O bonds to the film. The cell is one of 48 networks that were annealed by switching bonds under a model of springs, with eight H atoms on chosen sorts of site. The learned potential PET-MAD relaxed the lowest, and r²SCAN chose among eight for a low energy, a clean gap, a small field in the channel and a usual density. The cell was aged until 47 anneals and pushes with PET-MAD proposed nothing that r²SCAN put 0.01 eV lower. r²SCAN then relaxed its atoms and its period. A real interface has many local structures, and this is only one.", "method": "Plane-wave PAW DFT in our DFT code, with waves that fade out about a cutoff of 510 eV and end at 561, the one k-point (¼, ¼, ¼) and 0.01 eV of Gaussian smearing. The meta-GGA r²SCAN and the screened hybrid HSE06 each relaxed all the atoms, at a fixed lattice. The learned potential PET-MAD, which knows no charge, relaxed 12 starts of the bare defect and 50 with the passivant, and proposed their forms. Rough neutral single points, and then the relaxed states' orbitals, suggested which charges could be stable with the Fermi level between about -1.6 and 4.7 eV on HSE06's scale below. No charge past ±4 was tried, nor past ±2 in a cell that differs from the clean one only by an O atom or an added H. r²SCAN relaxed the likeliest forms, and any that were built by rule, with the charge +1, 0 or −1 when bare and 0 with the passivant. In each charge that the passivated one held, it also relaxed any new form among the lowest two that another learned potential found from those forms and 32 or more distortions. For the passivated defect that search had two rounds, whose starts and forms are counted together, repeats included. The second had more and other distortions, and handed up to twice as many forms to r²SCAN. HSE06 relaxed the lowest of them, and further starts. Each charge's lowest state was then solved again with a free spin and a search for lower electronic states. A charge counts only if it stays at the defect, and its periodic images are removed by this study's own solution of Komsa and Pasquarello's model for layered dielectrics. The single points are only of the charges that HSE06 holds. So small a cell can't show a shallow level. A layer's band edges are calculated apart, in the same functional on a k-mesh, and lined up by the potential at its inner atoms. They are the bulk material's, and lack a thin layer's confinement, though a monolayer's are those of the lone sheet. A crystal's have r²SCAN's shift from spin–orbit coupling, which nothing else has, and a glass's lie in the tails of its bands. No energy has vibrations or temperature.", "known_errors": "Against 10 measured activation energies of H₂'s reaction with dangling bonds and of the H's loss, with zero-point terms, HSE06 was 0.35 eV off on average (16% of their size). That missed our marks, but beat predicting no change between like cases. The others' mean misses were: HISS 0.36 eV (17%), r²SCAN 0.39 eV (18%). At the Si and Ge of a channel, its barriers counted from H₂ in the gas were on average 0.33 eV too low (21%), and its energies to free an H atom 0.48 eV too high (18%). Some of the measured barriers count from H₂ dissolved in the oxide, which could move that first error by 0.1 eV (6%) either way. Those are all in Si, SiGe, SiC or SiO₂, and no other material's, passivant's or step's energy was checked. r²SCAN's anharmonic X–H stretches were on average 2.6% from 12 measured ones, some of them on free surfaces. That failed our check, as it did no better between like cases than predicting no change. Against 10 measured levels of dangling bonds at Si and SiC under SiO₂, HSE06 was 0.58 eV off on average (28% of the gap). That failed our check, as it did no better between like cases than predicting no change. On Si its +1/0 levels were on average 0.31 eV too low (28%), and its 0/−1 levels 0.13 eV too high (12%). On SiC those of a C adatom over a second-layer C, which may not be the measured centre, were 2.01 eV too high (62%). On the hollow site, which was tried afterwards, its +1/0 level was 0.43 eV too low (13%), and its 0/−1 level 0.92 eV too high (28%). Against 46 measured levels of main-group defects in bulk crystals, placed in the middle of such stacks' channels, HSE06 gave a value for 43, and was 0.13 eV off on average (7% of the gap). That missed our marks, but beat predicting no change between like cases. Against 24 measured levels of transition metals placed likewise, HSE06 was 0.18 eV off on average (13% of the gap). That passed our check. Against 9 measured levels in insulators, which are less surely assigned, HSE06 gave a value for 7, and was 0.54 eV off on average (8% of the insulator's calculated gap), mostly too low. That missed our marks, but beat predicting no change between like cases. Against 36 measured valence offsets at insulators, HSE06 was 0.73 eV off on average (36% of their size), mostly too low. That missed our marks, but beat predicting no change between like cases. HSE06's isotropic hyperfine couplings were a median of 22% from 9 measured ones. That missed our marks, but beat predicting no change between like cases. This stack's HSE06 barrier for holes from 4H-SiC into amorphous SiO₂, at its (0001) face, is 0.64 eV (23%) under the median of 4 laboratories' measurements, which span 1.1 eV. This stack's HSE06 barrier for electrons from the valence edge of 4H-SiC into amorphous SiO₂, at its (0001) face, is 0.72 eV (12%) under one laboratory's measurement. A 4×4 k-mesh moved r²SCAN's formation energies of seven defects by up to 0.03 eV (about 1%) in a stack on Si that is 12 Å wide, and a Si vacancy's by 0.18 eV (about 5%) in one of 11 Å. The search for forms had one round unless the method says two, and it can miss a lower one, above all in a glass. After one round, a harder search put some charge over 0.1 eV lower in r²SCAN in 18 of 70 random defects, by 0.55 eV on average (19% of those formation energies) and up to 1.3. After two, a third round did so in 8 of 50 others, by 0.47 eV on average (23% of those formation energies) and up to 1.0. A state with fewer than two unpaired electrons had our DFT code's light search for lower electronic states, and its standard one lowered none of 180 such states. In 139 defects, VASP's r²SCAN levels on the same structures differed by 0.02 eV on average (0.8% of the first layer's HSE06 gap). In 73 cases drawn at random, a wider search from another seed found a passivated form over 0.1 eV lower in r²SCAN for 21, by up to 3.44 eV (74% of its binding energy). In 69 cases, VASP's r²SCAN binding energy on the same structures differed by 0.03 eV on average (0.5%).", "notes": ["The stack was built round an H atom at this site, so a larger passivant may have less room than one that was there as the insulator grew.", "In each charge the search preferred forms in which the passivant stays as a cap on that atom. One with other bonds can be lower.", "Bare: The defect may have further levels in its own layer's wider gap, since a charge whose orbital lies in the bands of 4H-SiC can't be kept on it here.", "With the passivant: No other charge was run, as no form had an orbital at the defect that could take one in that range. This cell can't show a shallow level.", "With the passivant: The defect may have further levels in its own layer's wider gap, since a charge whose orbital lies in the bands of 4H-SiC can't be kept on it here."], "conventions": "Edges, levels and orbitals count from each functional's own valence edge of 4H-SiC, where that layer comes nearest to the bare defect. A built-in field makes that edge vary with depth, which moves any energy that changes the charge. A binding energy is what it takes to remove the passivant, and a reaction energy is negative where passivation gives energy off. An energy at an edge or at mid-gap has the Fermi level there in 4H-SiC, and each defect in its lowest held charge. Atoms keep their numbers in the clean stack, added ones follow those, and z runs across the layers. Each near atom is at its periodic image nearest the defect, so a bond may cross the cell's edge. An IAO charge is an atom's charge in our DFT code's intrinsic atomic orbitals.", "band_edges_eV": {"HSE06": {"4H-SiC": {"valence": 0.0, "conduction": 3.13}, "amorphous SiO₂": {"valence": -2.35, "conduction": 5.12}}, "HISS": {"4H-SiC": {"valence": 0.0, "conduction": 3.67}, "amorphous SiO₂": {"valence": -2.7, "conduction": 5.84}}, "TASK": {"4H-SiC": {"valence": 0.0, "conduction": 2.96}, "amorphous SiO₂": {"valence": -2.17, "conduction": 6.33}}, "r²SCAN": {"4H-SiC": {"valence": 0.0, "conduction": 2.6}, "amorphous SiO₂": {"valence": -1.92, "conduction": 4.44}}, "G₀W₀ from HSE06, in the bulk crystal, on HSE06's scale, with no like correction to the defect's levels": {"known_error": "G₀W₀'s edges aren't shown to be better than the hybrids'. It has no vertex terms or vibrations, its gap of Si is 1.41 eV, or 26% over the 1.12 measured at room temperature, and a start from r²SCAN made seven crystals' gaps 6 to 15% narrower.", "4H-SiC": {"valence": -0.68, "conduction": 3.01}}}, "binding_energy_eV": {"against a free OH radical": {"with both in charge 0": {"HSE06": 5.86, "HISS": 5.99, "r²SCAN": 5.95}, "at the valence edge": {"HSE06": 3.8, "HISS": 3.58, "r²SCAN": 4.45}, "at mid-gap": {"HSE06": 5.37, "HISS": 5.41, "r²SCAN": 5.75}, "at the conduction edge": {"HSE06": 5.83, "HISS": 5.94, "r²SCAN": 5.95}}}, "reaction_energy_at_mid-gap_eV": {"exchanging atoms with O₂ molecules and H₂ molecules": {"HSE06": -4.98, "HISS": -5.19, "r²SCAN": -5.3}, "from H₂O, giving off 1/2 H₂": {"HSE06": -2.36, "HISS": -2.43, "r²SCAN": -2.82}}, "effect on the gap of 4H-SiC": {"bare, it has a deep level in the gap; with the passivant, it is neutral across the gap": ["HSE06", "HISS", "r²SCAN"]}, "lowest_held_charges_as_the_Fermi_level_rises_through_that_gap": {"bare": {"HSE06": ["+1", "0", "−1"], "HISS": ["+1", "0", "−1"], "TASK": ["+1", "0"], "r²SCAN": ["+1", "0"]}, "passivated": {"HSE06": ["0"], "HISS": ["0"], "r²SCAN": ["0"]}}, "charge_transition_levels_eV": {"bare": {"+1/0": {"HSE06": 2.06, "HISS": 2.41, "TASK": 1.52, "r²SCAN": 1.5}, "0/−1": {"HSE06": 3.11, "HISS": 3.63, "TASK": 3.08, "r²SCAN": 2.72}}, "passivated": "No deep level was found."}, "agreement_of_the_functionals": {"spread_of_the_binding_energy_at_mid-gap": "0.38 eV, or 7% of HSE06's binding energy", "all_give_the_reaction_with_the_elements_one_sign": true, "all_give_one_effect_on_the_gap": true}, "bare_at_mid-gap_in_HSE06": [{"charge": "+1", "net_spin_moment_mu_B": 0, "atoms": [{"atom": "Si188", "bonds_angstrom": {"O274": 1.558, "O224": 1.594, "O276": 1.622, "O244": 1.756}, "bond_angles_degrees": [87.5, 101.1, 113.5, 114.1, 117.6, 117.8], "iao_charge": 1.84, "iao_charge_in_the_clean_stack": 1.55}], "new_bonds_angstrom": {"Si188–O244": 1.76}, "largest_move_of_a_host_atom_angstrom": {"within 5 Å": 0.95, "beyond": 0.1}, "included_correction_for_periodic_images_eV": 0.2}], "passivated_in_HSE06": [{"charge": "0", "net_spin_moment_mu_B": 0, "atoms": [{"atom": "O283", "bonds_angstrom": {"H284": 0.964, "Si188": 1.606}, "bond_angles_degrees": [117.9], "iao_charge": -0.85}, {"atom": "H284", "bonds_angstrom": {"O283": 0.964}, "iao_charge": 0.4}, {"atom": "Si188", "bonds_angstrom": {"O283": 1.606, "O274": 1.609, "O276": 1.614, "O224": 1.654}, "bond_angles_degrees": [105.7, 107.0, 107.5, 110.1, 112.6, 113.5], "iao_charge": 1.82, "iao_charge_in_the_clean_stack": 1.55}], "new_bonds_angstrom": {"Si188–O283": 1.61, "O283–H284": 0.96}, "largest_move_of_a_host_atom_angstrom": {"within 5 Å": 0.07, "beyond": 0.04}, "localised_orbitals": [{"eV": -2.58, "spin": "both", "filling": 1.0, "share_on_the_near_atoms": 0.44, "largest_shares": {"O283": 0.18, "O276": 0.07, "O274": 0.05, "O190": 0.03}}], "included_correction_for_periodic_images_eV": 0.0, "near_atoms_angstrom": {"O283": [-0.13, 0.46, 0.04], "H284": [-0.89, 0.06, 0.48], "Si188": [1.01, -0.52, -0.53], "O274": [0.62, -2.07, -0.38], "O276": [2.38, -0.33, 0.32], "O224": [1.37, -0.26, -2.12], "O259": [-2.42, -0.88, 1.06], "O248": [-1.0, -1.04, -2.45], "O245": [1.94, 2.52, -0.79], "Si205": [0.33, -0.64, -3.28], "O235": [-0.31, 2.67, -2.05], "Si199": [-0.3, -3.34, -0.67], "Si193": [-2.98, -1.85, -0.17], "O280": [-1.86, -2.95, -0.53], "Si218": [0.73, 3.52, -1.17], "O281": [-3.35, -0.96, -1.49], "Si203": [3.84, -0.48, -0.34], "Si212": [-3.21, -0.31, 2.37], "O247": [4.1, 0.93, -1.11], "O231": [-3.8, 1.14, 1.96], "O244": [3.87, -1.77, -1.32]}}], "hydrogen's_vibrations_in_r²SCAN": {"charge": "0", "stretches_with_only_that_bond's_atoms_moving_per_cm": [{"bond": "O283–H284", "length_angstrom": 0.967, "with_H": {"harmonic": 3675, "anharmonic_fundamental": 3451}, "with_D": {"harmonic": 2675, "anharmonic_fundamental": 2557}}]}, "higher_forms_with_the_passivant": {"charge 0": {"r²SCAN": [{"eV_higher": 0.09, "net_spin_moment_mu_B": 0, "new_bonds_angstrom": {"Si188–O283": 1.61, "O283–H284": 0.96}}]}}, "run_times": ["r²SCAN relaxation in our DFT code, 12 runs (281 to 283 atoms): 48 to 365 s each on 16 vCPUs (AMD EPYC, Intel Xeon, Intel Xeon 6975P-C).", "search of the defect's forms with the learned potential PET-MAD, 3 runs (281 to 283 atoms): 264 to 589 s each on 16 vCPUs (AMD EPYC).", "r²SCAN single point with a search for lower states in our DFT code, 5 runs (281 to 283 atoms): 100 to 147 s each on 16 vCPUs (AMD EPYC, Intel Xeon 6975P-C).", "r²SCAN rough single points on the proposed forms in our DFT code, 5 runs (281 to 283 atoms): 29 to 132 s each on 16 vCPUs (AMD EPYC, AMD EPYC 9755, Intel Xeon, Intel Xeon 6975P-C).", "HSE06 relaxation in our DFT code, 2 runs (282 to 283 atoms): 221 to 423 s each on 16 vCPUs (AMD EPYC, AMD EPYC 9755).", "HSE06 single point with a search for lower states in our DFT code, 4 runs (281 to 282 atoms): 29 to 39 s each on one H200.", "HSE06 relaxation in our DFT code, 3 runs (281 atoms): 17 to 24 s each on one H200.", "HISS single point with a search for lower states in our DFT code, 4 runs (281 to 282 atoms): 45 to 70 s each on one H200.", "TASK single point with a search for lower states in our DFT code, 4 runs (281 to 282 atoms): 84 to 143 s each on 16 vCPUs (AMD EPYC).", "relaxations with a learned potential, and not DFT, 2 runs (283 atoms): 6 to 15 s each on one shared H100.", "HSE06 single point with a search for lower states in our DFT code (283 atoms): 1,016 s on 32 vCPUs (Intel Xeon).", "HISS single point with a search for lower states in our DFT code (283 atoms): 641 s on 32 vCPUs (AMD EPYC).", "r²SCAN displacements of hydrogen in our DFT code (283 atoms): 334 s on 16 vCPUs (Intel Xeon)."]}